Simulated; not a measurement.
{"molecule": "TaF5(py)", "what": "How pentafluoro(pyridine)tantalum ionises, takes up an electron and breaks into ions, in the gas", "formula": "C5H5F5NTa", "ligands": {"py": "pyridine"}, "about": "Each species is calculated as one molecule in vacuum, in its lowest form found. Molecules are chosen to fill series, and some have never been made.", "series": ["The ions of TaF5L (L neutral), in the gas", "Ions by the loss of F from TaF5L (L neutral), in the gas", "Ions by the loss of L from TaF5L (L neutral), in the gas"], "method": {"program": "PySCF 2.15.1, with density fitting. Our own code converges most of its orbitals, by direct minimisation, moves the atoms, and does some of its sums in a faster order.", "structures": "Relaxed in ωB97X-D3(BJ) and def2-TZVP (def2-SVP on C and H past 12 atoms), with core potentials beyond Kr, and with diffuse s and p functions for an anion. Differences of its forces gave the harmonic vibrations. Hirshfeld's charges and spins rest on spherical, spin-restricted Hartree–Fock atoms in their ground configurations, with fractional fillings.", "search": "A neutral's shapes, conformers and spins were searched with the learned potential OrbMol-v2, and then with DFT. Each ion was relaxed in its likely spins, first in def2-SVP, from the neutral's structure, from forms that the potential proposed and, with up to 8 atoms, from stretched and bent ones. It's the lowest form that any start reached, even if its bonds changed. Other isomers weren't searched for, and may lie lower. For TaF5(py)⁺ and TaF4(py)⁻, a low form with other bonds that the search had passed over was then tried in ωB97M-V. Whatever its spin, such a further form is given only if, with the shared terms, it's over 0.05 eV below the first in ωB97M-V, and below it in another functional too.", "energies": "Differences of single points on those structures, with all electrons and scalar relativity (X2C), in x2c-TZVPPall with diffuse s, p and d functions (on H, x2c-TZVPall with a diffuse s). Each electronic state is the lowest found in ωB97X-D3(BJ), and the other methods start from it. Open shells are unrestricted, and so is a singlet where that was found to lower it. The main method is ωB97M-V, whose VV10 term is added after convergence, and B2GP-PLYP is a double hybrid. Each species has the spin that is lowest in ωB97M-V, unless all three other functionals put another lower. PBE0, and r²SCAN more so, tend to spread a hole or an extra electron too widely, which makes such ions too stable. An anion counts only if it holds its electron, in ωB97M-V and at its own structure, since the energy of one that doesn't depends on the basis.", "shared_terms": "Every method's value includes the same spin–orbit shift, from two-component X2C with Boettger's screening, in a split-valence basis, with 30% exact and 70% non-collinear Slater exchange, whose spin part is scaled where a transition metal's spin would otherwise change. In tests that scaling itself lowered a state by up to 0.14 eV (2% of an ionisation energy), and which states had it isn't recorded. The shift can also miss much of a degenerate level's lowering, which matters most in small radicals of heavy metals. Adiabatic values and thresholds are for 0 K, with the same unscaled zero-point energies. Vertical ones have none. An affinity is positive where the anion lies below the neutral.", "neutrals_whose_search_was_refined_in_PBE0-D3(BJ)_in_dft": ["TaF5(py)", "TaF5", "pyridine"]}, "checks_against_measurements": ["On 24 measured vertical ionisation energies of transition metals' compounds (d⁰ and d¹⁰ halides and oxides, metallocenes and two carbonyls), ωB97M-V is off by a mean of 0.22 eV (2.3%), which passes the limit of 5% that was set beforehand, as do its trends. It had no case like this one, so this counts as unchecked.", "On 23 measured adiabatic ionisation energies of transition metals' compounds (small oxides, carbonyls, Cp compounds and three monofluorides), ωB97M-V is off by a mean of 0.22 eV (2.9%), which passes the limit of 5% that was set beforehand, as do its trends. It had no case like this one, so this counts as unchecked.", "On 36 measured adiabatic electron affinities of transition metals' compounds (mostly oxides and carbonyls, with only two halides), ωB97M-V is off by a mean of 0.20 eV (9.8%), which passes the limit of 12% that was set beforehand, as do its trends. It had no case like this one, so this counts as unchecked.", "On 14 measured vertical detachment energies (two thirds of them of metal halides' closed-shell anions), ωB97M-V is off by a mean of 0.13 eV (2.7%), but that is too few to judge. It gave no value for 1 more. Its mean signed error is -2.0%, and its largest is 0.22 eV. Its differences between related molecules are 17% off, and 5 of the 5 that are clearly not zero have the right sign. The other methods' mean errors are PBE0-D3(BJ) 11.1% on 14, r²SCAN-D4 15.0% on 14, B2GP-PLYP-D3(BJ) 5.4% on 14, CCSD(T) 1.2% on 14.", "On 16 measured thresholds of dissociative ionisation (of halomethanes, three hydrides and three carbonyls), ωB97M-V is off by a mean of 0.25 eV (2.1%), which passes the limit of 3% that was set beforehand, as do its trends. It had no case like this one, so this counts as unchecked.", "Vertical affinities and the other thresholds have no check of their own."], "check_of_the_search": "120 of these molecules, of up to 25 atoms, were drawn at random and calculated again from other starts, with twice the search. Of 63 main-group ones, 59 kept their ionisation energies and adiabatic affinity within 0.05 eV (about 0.5% of an ionisation energy), and in 1 a value changed by over 0.2 eV or only one search found the ion. Of 57 with a transition metal, 54 kept their ionisation energies and adiabatic affinity within 0.05 eV (about 0.5% of an ionisation energy), and in none a value changed by over 0.2 eV or only one search found the ion.", "check_in_a_second_code": "Psi4 1.11 repeated ωB97M-V's single points for 56 small molecules drawn at random, from its own first guess and with no search for the electronic state. Of 99 adiabatic ionisation energies and affinities, 88 agree within 0.02 eV (about 0.2% of an ionisation energy, or 1% of an affinity), and 9 differ by over 0.1 eV. In 8 of those Psi4's total energies are the higher, as they would be if it stopped in a higher state. The median difference is 0.3 meV. ", "doubts": ["Some of these results are doubtful; see the notes after them."], "ionisation": {"vertical_ionisation_energy": {"eV": {"ωB97M-V": 10.71, "PBE0-D3(BJ)": 10.69, "r²SCAN-D4": 10.61, "B2GP-PLYP-D3(BJ)": 10.81}, "agreement": "They agree on its sign, and span 0.20 eV (2% of ωB97M-V's).", "of_which_eV": {"spin–orbit": 0.0}}, "adiabatic_ionisation_energy": {"eV": {"ωB97M-V": 10.28, "PBE0-D3(BJ)": 10.26, "r²SCAN-D4": 10.2, "B2GP-PLYP-D3(BJ)": 10.4}, "agreement": "They agree on its sign, and span 0.20 eV (2% of ωB97M-V's).", "of_which_eV": {"zero-point": -0.08, "spin–orbit": -0.01}}, "the_ion's_relaxation_from_the_neutral's_structure_in_ωB97M-V_eV": -0.35, "the_orbital_that_is_emptied_in_ωB97M-V": {"percent_on": {"C 2p": 97}, "rms_radius_Å": 1.7, "without_that_electron_it_is_a": "doublet"}}, "attachment": {"vertical_electron_affinity": {"eV": {"ωB97M-V": 0.66, "PBE0-D3(BJ)": 0.89, "r²SCAN-D4": 0.95, "B2GP-PLYP-D3(BJ)": 0.62}, "agreement": "They agree on its sign, and span 0.33 eV (50% of ωB97M-V's).", "of_which_eV": {"spin–orbit": 0.02}}, "adiabatic_electron_affinity": {"eV": {"ωB97M-V": 1.27, "PBE0-D3(BJ)": 1.42, "r²SCAN-D4": 1.48, "B2GP-PLYP-D3(BJ)": 1.2}, "agreement": "They agree on its sign, and span 0.28 eV (22% of ωB97M-V's).", "of_which_eV": {"zero-point": 0.12, "spin–orbit": 0.0}}, "anion's_vertical_detachment_energy": {"eV": {"ωB97M-V": 1.81, "PBE0-D3(BJ)": 1.96, "r²SCAN-D4": 1.97, "B2GP-PLYP-D3(BJ)": 1.71}, "agreement": "They agree on its sign, and span 0.26 eV (14% of ωB97M-V's).", "of_which_eV": {"spin–orbit": 0.01}}, "the_ion's_relaxation_from_the_neutral's_structure_in_ωB97M-V_eV": -0.51, "the_extra_electron's_orbital_in_the_relaxed_anion_in_ωB97M-V": {"percent_on": {"C 2p": 68, "N 2p": 17, "Ta 5d": 9}, "rms_radius_Å": 2.2, "without_that_electron_it_is_a": "singlet"}}, "breaking": {"a_threshold_is": "The least energy that an electron has to bring, for two parts at rest in their lowest forms. An ion can appear later than that, since no barrier or rate of breaking is calculated, and attachment happens only at the molecule's resonances, which aren't calculated either. A negative threshold means that the step gives out energy. To break a bond into neutrals or an ion pair, an electron usually has to excite the molecule first, which can take several eV more than the energy given. Only the breaks that are listed were calculated, and another, such as one within a ligand or the loss of H2 or HX, may need less.", "breaks": [{"parts": [{"species": "TaF4(py)", "name": "tetrafluoro(pyridine)tantalum", "spins": {"TaF4(py)": "doublet", "TaF4(py)⁺": "singlet", "TaF4(py)⁻": "singlet"}, "in_ωB97M-V_eV": {"adiabatic ionisation energy": 6.05, "adiabatic electron affinity, to TaF4(py)⁻ (as loosely held pieces)": 1.17}, "notes": ["TaF4(py)⁻ has 1 stretched or broken Ta–N bond (7.06 Å). Without the long bond, its pieces are TaF4 (Hirshfeld charge -0.89) and C5H5N (Hirshfeld charge -0.11).", "In ωB97M-V a singlet form of TaF4(py)⁻ with the neutral's bonds lies 0.11 eV higher at 0 K, and gives an affinity of 1.05 eV."]}, {"species": "F", "name": "fluorine atom", "spins": {"F": "doublet", "F⁺": "triplet", "F⁻": "singlet"}, "in_ωB97M-V_eV": {"adiabatic ionisation energy": 17.43, "adiabatic electron affinity": 3.34}}], "thresholds": [{"bond dissociation energy at 0 K": "TaF5(py) → TaF4(py) + F", "eV": {"ωB97M-V": 6.29, "PBE0-D3(BJ)": 6.15, "r²SCAN-D4": 6.37, "B2GP-PLYP-D3(BJ)": 6.36}, "agreement": "They agree on its sign, and span 0.22 eV (3% of ωB97M-V's).", "of_which_eV": {"zero-point": -0.09, "spin–orbit": -0.02}}, {"dissociative ionisation": "e⁻ + TaF5(py) → TaF4(py)⁺ + F + 2 e⁻", "eV": {"ωB97M-V": 12.34, "PBE0-D3(BJ)": 12.13, "r²SCAN-D4": 12.3, "B2GP-PLYP-D3(BJ)": 12.3}, "agreement": "They agree on its sign, and span 0.21 eV (2% of ωB97M-V's).", "of_which_eV": {"zero-point": -0.05, "spin–orbit": -0.03}, "dissociation_energy_of_TaF5(py)⁺_into_these_in_ωB97M-V_eV": 2.06}, {"dissociative ionisation": "e⁻ + TaF5(py) → TaF4(py) + F⁺ + 2 e⁻", "eV": {"ωB97M-V": 23.72, "PBE0-D3(BJ)": 23.58, "r²SCAN-D4": 23.89, "B2GP-PLYP-D3(BJ)": 23.73}, "agreement": "They agree on its sign, and span 0.31 eV (1% of ωB97M-V's).", "of_which_eV": {"zero-point": -0.09, "spin–orbit": -0.01}, "dissociation_energy_of_TaF5(py)⁺_into_these_in_ωB97M-V_eV": 13.44}, {"dissociative attachment": "e⁻ + TaF5(py) → TaF4(py)⁻ (as loosely held pieces) + F", "eV": {"ωB97M-V": 5.12, "PBE0-D3(BJ)": 5.18, "r²SCAN-D4": 5.51, "B2GP-PLYP-D3(BJ)": 5.28}, "agreement": "They agree on its sign, and span 0.39 eV (8% of ωB97M-V's).", "of_which_eV": {"zero-point": -0.15, "spin–orbit": 0.0}, "dissociation_energy_of_TaF5(py)⁻_into_these_in_ωB97M-V_eV": 6.4}, {"dissociative attachment": "e⁻ + TaF5(py) → TaF4(py) + F⁻", "eV": {"ωB97M-V": 2.95, "PBE0-D3(BJ)": 2.93, "r²SCAN-D4": 3.08, "B2GP-PLYP-D3(BJ)": 3.01}, "agreement": "They agree on its sign, and span 0.15 eV (5% of ωB97M-V's).", "of_which_eV": {"zero-point": -0.09, "spin–orbit": -0.01}, "dissociation_energy_of_TaF5(py)⁻_into_these_in_ωB97M-V_eV": 4.23}, {"ion pair": "e⁻ + TaF5(py) → TaF4(py)⁺ + F⁻ + e⁻", "eV": {"ωB97M-V": 9.0, "PBE0-D3(BJ)": 8.91, "r²SCAN-D4": 9.02, "B2GP-PLYP-D3(BJ)": 8.94}, "agreement": "They agree on its sign, and span 0.11 eV (1% of ωB97M-V's).", "of_which_eV": {"zero-point": -0.05, "spin–orbit": -0.02}}]}, {"parts": [{"species": "TaF5", "name": "tantalum pentafluoride", "spins": {"TaF5": "singlet", "TaF5⁺": "doublet", "TaF5⁻": "doublet"}, "in_ωB97M-V_eV": {"adiabatic ionisation energy": 13.36, "adiabatic electron affinity": 1.2}}, {"species": "pyridine", "name": "pyridine", "spins": {"pyridine": "singlet", "pyridine⁺": "doublet"}, "in_ωB97M-V_eV": {"adiabatic ionisation energy": 9.12}, "notes": ["No form of pyridine⁻ was found that holds its electron and lies less than 1 eV above pyridine, in ωB97X-D3(BJ) and without zero-point energy."]}], "thresholds": [{"bond dissociation energy at 0 K": "TaF5(py) → TaF5 + pyridine", "eV": {"ωB97M-V": 1.47, "PBE0-D3(BJ)": 1.39, "r²SCAN-D4": 1.42, "B2GP-PLYP-D3(BJ)": 1.55}, "agreement": "They agree on its sign, and span 0.16 eV (11% of ωB97M-V's).", "of_which_eV": {"zero-point": -0.07, "spin–orbit": -0.02}}, {"dissociative ionisation": "e⁻ + TaF5(py) → TaF5⁺ + pyridine + 2 e⁻", "eV": {"ωB97M-V": 14.83, "PBE0-D3(BJ)": 14.65, "r²SCAN-D4": 14.75, "B2GP-PLYP-D3(BJ)": 14.93}, "agreement": "They agree on its sign, and span 0.28 eV (2% of ωB97M-V's).", "of_which_eV": {"zero-point": -0.1, "spin–orbit": -0.05}, "dissociation_energy_of_TaF5(py)⁺_into_these_in_ωB97M-V_eV": 4.56}, {"dissociative ionisation": "e⁻ + TaF5(py) → TaF5 + pyridine⁺ + 2 e⁻", "eV": {"ωB97M-V": 10.59, "PBE0-D3(BJ)": 10.33, "r²SCAN-D4": 10.24, "B2GP-PLYP-D3(BJ)": 10.68}, "agreement": "They agree on its sign, and span 0.44 eV (4% of ωB97M-V's).", "of_which_eV": {"zero-point": -0.13, "spin–orbit": -0.02}, "dissociation_energy_of_TaF5(py)⁺_into_these_in_ωB97M-V_eV": 0.32}, {"dissociative attachment": "e⁻ + TaF5(py) → TaF5⁻ + pyridine", "eV": {"ωB97M-V": 0.28, "PBE0-D3(BJ)": 0.29, "r²SCAN-D4": 0.39, "B2GP-PLYP-D3(BJ)": 0.45}, "agreement": "They agree on its sign, and span 0.17 eV (61% of ωB97M-V's).", "of_which_eV": {"zero-point": -0.12, "spin–orbit": 0.0}, "dissociation_energy_of_TaF5(py)⁻_into_these_in_ωB97M-V_eV": 1.55}, {"ion pair": "e⁻ + TaF5(py) → TaF5⁻ + pyridine⁺ + e⁻", "eV": {"ωB97M-V": 9.4, "PBE0-D3(BJ)": 9.23, "r²SCAN-D4": 9.21, "B2GP-PLYP-D3(BJ)": 9.57}, "agreement": "They agree on its sign, and span 0.36 eV (4% of ωB97M-V's).", "of_which_eV": {"zero-point": -0.18, "spin–orbit": 0.0}}]}], "notes": ["In ωB97M-V the lowest dissociative ionisation here is e⁻ + TaF5(py) → TaF5 + pyridine⁺ + 2 e⁻, at 10.59 eV. It's the lowest in the other methods too.", "In ωB97M-V the lowest dissociative attachment here is e⁻ + TaF5(py) → TaF5⁻ + pyridine, at 0.28 eV. It's the lowest in the other methods too."]}, "structures": [{"species": "TaF5(py)", "spin": "singlet", "in_ωB97X-D3(BJ)": {"parts": [{"part": "Ta", "count": 1, "Hirshfeld_charge_e": 0.86}, {"part": "F", "count": 4, "distances_Å": {"Ta–F": 1.891}, "Hirshfeld_charge_e": -0.24}, {"part": "F", "count": 1, "distances_Å": {"Ta–F": 1.863}, "Hirshfeld_charge_e": -0.21}, {"part": "py", "count": 1, "distances_Å": {"Ta–N": 2.296}, "Hirshfeld_charge_e": 0.32}], "angles_degrees": {"F–Ta–F": [88, 90, 98, 164, 165], "F–Ta–N": [82, 180]}, "zero_point_energy_eV": 2.815, "atoms_Å": "Ta 0.000 0.000 0.000; F 1.604 0.505 0.866; F -1.808 -0.358 -0.423; F 0.101 -1.659 0.901; F -0.308 1.809 -0.456; F 0.749 -0.544 -1.617; C -0.346 0.336 3.150; C -0.876 0.721 4.375; C -2.046 1.479 4.390; C -2.645 1.824 3.178; C -2.052 1.399 1.996; N -0.927 0.671 1.990; H 0.568 -0.257 3.076; H -0.373 0.429 5.299; H -2.489 1.798 5.338; H -3.562 2.415 3.142; H -2.475 1.638 1.019"}}, {"species": "TaF5(py)⁺", "spin": "doublet", "⟨S²⟩_in_ωB97M-V": 0.77, "starts_relaxed": {"by the learned potential": 22, "by DFT": 3}, "in_ωB97X-D3(BJ)": {"parts": [{"part": "Ta", "count": 1, "Hirshfeld_charge_e": 0.92, "Hirshfeld_spin": 0.0}, {"part": "F", "count": 4, "distances_Å": {"Ta–F": 1.885}, "Hirshfeld_charge_e": -0.23, "Hirshfeld_spin": 0.0}, {"part": "F", "count": 1, "distances_Å": {"Ta–F": 1.833}, "Hirshfeld_charge_e": -0.16, "Hirshfeld_spin": 0.0}, {"part": "py", "count": 1, "distances_Å": {"Ta–N": 2.422}, "Hirshfeld_charge_e": 1.15, "Hirshfeld_spin": 1.0}], "angles_degrees": {"F–Ta–F": [86, 88, 103, 154], "F–Ta–N": [77, 180]}, "zero_point_energy_eV": 2.735, "atoms_Å": "Ta 0.000 0.000 0.000; F -0.566 1.740 -0.450; F 0.246 -1.456 1.172; F 1.490 0.784 0.847; F -1.816 -0.494 -0.122; F 0.703 -0.625 -1.573; C -0.290 0.618 3.229; C -0.821 1.073 4.500; C -2.039 1.742 4.536; C -2.694 1.942 3.325; C -2.094 1.453 2.097; N -0.930 0.816 2.082; H 0.669 0.088 3.173; H -0.243 0.876 5.409; H -2.466 2.097 5.478; H -3.657 2.459 3.267; H -2.590 1.596 1.129"}}, {"species": "TaF5(py)⁻", "spin": "doublet", "⟨S²⟩_in_ωB97M-V": 0.77, "starts_relaxed": {"by the learned potential": 22, "by DFT": 2}, "in_ωB97X-D3(BJ)": {"parts": [{"part": "Ta", "count": 1, "Hirshfeld_charge_e": 0.78, "Hirshfeld_spin": 0.11}, {"part": "F", "count": 3, "distances_Å": {"Ta–F": 1.923}, "Hirshfeld_charge_e": -0.29, "Hirshfeld_spin": 0.01}, {"part": "F", "count": 2, "distances_Å": {"Ta–F": 1.916}, "Hirshfeld_charge_e": -0.27, "Hirshfeld_spin": 0.01}, {"part": "py", "count": 1, "distances_Å": {"Ta–N": 2.104}, "Hirshfeld_charge_e": -0.39, "Hirshfeld_spin": 0.85}], "angles_degrees": {"F–Ta–F": [88, 91, 92, 177, 178], "F–Ta–N": [88, 89, 180]}, "zero_point_energy_eV": 2.698, "atoms_Å": "Ta 0.000 0.000 0.000; F -0.726 -0.837 1.571; F 1.478 -1.222 -0.014; F 1.065 1.188 1.062; F -1.024 -1.141 -1.150; F -1.453 1.251 -0.039; C 2.136 1.271 -1.810; C 2.673 1.877 -2.917; C 1.866 2.180 -4.046; C 0.495 1.821 -3.952; C 0.001 1.216 -2.825; N 0.792 0.921 -1.718; H 2.741 1.034 -0.934; H 3.740 2.122 -2.908; H 2.277 2.662 -4.936; H -0.194 2.019 -4.779; H -1.049 0.930 -2.739"}}], "notes_on_the_results": {"doubts": ["The methods disagree on the form of TaF5(py)⁺: another is lower in PBE0-D3(BJ) and r²SCAN-D4, by up to 0.19 eV.", "The methods disagree on the spin of TaF4(py)⁻: the triplet is lower in PBE0-D3(BJ) and r²SCAN-D4, by up to 0.10 eV. The relaxed TaF4(py)⁻ is taken as the singlet in every method.", "The methods disagree on the form of TaF4(py)⁻: another is lower in PBE0-D3(BJ) and r²SCAN-D4, by up to 0.38 eV."]}, "run_times": ["ωB97X-D3(BJ) relaxations of a neutral species, with its vibrations, and its single points in four functionals and with spin–orbit coupling, and its ions at that structure, its Hartree–Fock orbitals and its dipole in small fields, in PySCF, 2 runs (16 to 17 atoms): 1,353 to 2,672 s each on 16 vCPUs (AMD EPYC, Intel Xeon).", "search over the ions' shapes, conformers and spins, with the learned potential OrbMol-v2, 4 runs (6 to 17 atoms): 24 to 102 s each on 4 vCPUs (AMD EPYC).", "ωB97X-D3(BJ) relaxations of a cation, with its vibrations, and its single points in four functionals and with spin–orbit coupling, in PySCF, 2 runs (16 to 17 atoms): 975 to 1,495 s each on 16 vCPUs (Intel Xeon).", "ωB97X-D3(BJ) relaxations of an anion, with its vibrations, and its single points in four functionals and with spin–orbit coupling, in PySCF, 2 runs (16 to 17 atoms): 1,367 to 1,390 s each on 16 vCPUs (AMD EPYC).", "ωB97X-D3(BJ) relaxations of a cation, with its vibrations, and its single points in four functionals and with spin–orbit coupling, in PySCF, 2 runs (6 to 17 atoms): 692 to 1,256 s each on 8 vCPUs (AMD EPYC).", "search over shapes, conformers and spins, with the learned potential OrbMol-v2 (16 atoms): 60 s on 4 vCPUs (AMD EPYC).", "ωB97X-D3(BJ) relaxations of an anion, with its vibrations, and its single points in four functionals and with spin–orbit coupling, in PySCF, 2 runs (6 to 16 atoms): 820 to 844 s each on 8 vCPUs (AMD EPYC).", "ωB97X-D3(BJ) relaxations of a neutral species, with its vibrations, and its single points in four functionals and with spin–orbit coupling, and its ions at that structure, its Hartree–Fock orbitals and its dipole in small fields, in PySCF, 2 runs (1 to 11 atoms): 14 to 590 s each on 4 vCPUs (AMD EPYC).", "ωB97X-D3(BJ) relaxations of a cation, with its vibrations, and its single points in four functionals and with spin–orbit coupling, in PySCF, 2 runs (1 to 11 atoms): 10 to 1,861 s each on 4 vCPUs (AMD EPYC, Intel Xeon).", "ωB97X-D3(BJ) relaxations of an anion, with its vibrations, and its single points in four functionals and with spin–orbit coupling, in PySCF (1 atoms): 13 s on 4 vCPUs (AMD EPYC).", "ωB97X-D3(BJ) relaxations of a neutral species, with its vibrations, and its single points in four functionals and with spin–orbit coupling, and its ions at that structure, its Hartree–Fock orbitals and its dipole in small fields, in PySCF (6 atoms): 746 s on 8 vCPUs (AMD EPYC).", "ωB97X-D3(BJ) relaxations of an anion, in PySCF (11 atoms): 216 s on 4 vCPUs (AMD EPYC)."]}